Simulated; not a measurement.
{"material": "Al0.67Sc0.33N with Ca on 4.17% of the cation sites and Hf on 4.17% of the cation sites, stress-free", "series": ["Wurtzites with 2 Ca on cation sites and 2 Hf on cation sites, in a cell of 48 formula units, stress-free: the host changes", "Al0.67Sc0.33N with 2 X on cation sites and 2 Hf on cation sites, in a cell of 48 formula units, stress-free: the element X changes", "Al0.67Sc0.33N with 2 Ca on cation sites and 2 X on cation sites, in a cell of 48 formula units, stress-free: the element X changes", "Al0.67Sc0.33N with n Ca on cation sites and n Hf on cation sites, in a cell of 48 formula units, stress-free: the number n changes"], "method": "Plane-wave PAW DFT in our DFT code, with static nuclei, in a neutral periodic cell of 48 formula units, Al28Sc16Hf2Ca2N48. Structures were searched with the learned potential PET-MAD, which also proposed the steps, and relaxed on r²SCAN+rVV10's forces at the k-point (¼, ¼, ¼). Values in r²SCAN, PBEsol and LDA are each relaxed again in that functional, on its own lattice, and HSE06's are single points on the r²SCAN+rVV10 structures. Energies, gaps and charges are taken on four k-points that include Γ, after a search for lower electronic states, which also tries spin in the main method, and in the others if the gap is narrow. A gap is between the last filled and the first empty level there, a defect's included. The smooth cutoff is centred at 570 eV, or 510 eV in HSE06. The cell's size and c/a are free, and it keeps its hexagonal or cubic shape. The cations are in one fixed quasi-random arrangement. Coordinations are Hoppe's effective ones, with their weighted bond lengths. The layered structure is the wurtzite's own cell, relaxed with each column's mean buckling held at zero, so it needn't be a minimum. Rock salt and zinc blende have a quasi-random arrangement of their own. Two cells' levels are lined up by the mean electrostatic potential at their N atoms. There is no vibrational, surface or interface energy.", "known_errors": ["The checks against measurements give mean differences, for r²SCAN+rVV10 unless another method is named. Our marks were set beforehand. A value's is in brackets, and changes between compositions or stresses have to be within 50% of their size, with 80% going the right way.", "The lattice constant a, against AlScN and GaScN films: 0.8% off on 13 values (mark 1%); the changes are 31% off; 9 of 9 go the right way. This met our marks.", "The ratio c/a, against AlScN, AlBN, GaScN and ZnMgO films: 0.9% off on 20 values (mark 1.5%); the changes are 33% off; 12 of 12 go the right way. This met our marks.", "The HSE06 gap, against AlScN, AlBN, AlYN and ZnMgO films: 12% off on 13 values (mark 10%); the changes are 39% off; 7 of 8 go the right way. This missed our marks.", "The dopant's share past which rock salt is lower than wurtzite, against where it first appears in films: 33% off on 4 values (mark 25%). This missed our marks. It's 49% against 35 to 40% in AlScN, 37% against 58% in ZnMgO, and 19% against 30% in AlCrN.", "Other dopants weren't checked, nor the effects of vacancies or strain.", "VASP's r²SCAN+rVV10 differs by 1% on 7 energies (of 339 meV per formula unit on average).", "In undoped crystals, on 33 energies (of 350 meV per formula unit on average), the differences from the RPA are 3% for r²SCAN+rVV10, 5% for r²SCAN, 9% for PBEsol, 6% for LDA and 4% for HSE06.", "A doped cell's stress-free phases are searched twice, the second time harder. So a lower form may remain.", "Another quasi-random arrangement of the dopants changed 36 energies between phases by 5% on average, and 27 meV per formula unit at most."], "energy_over_the_wurtzite_phase_meV_per_formula_unit": {"layered hexagonal (held flat)": {"r²SCAN+rVV10": 56.9, "r²SCAN": 67.3, "PBEsol": 26.9, "LDA": 17.6, "HSE06": 56.5, "methods_agree_on_the_sign": "yes"}, "rock salt": {"r²SCAN+rVV10": 86.4, "r²SCAN": 132.7, "PBEsol": 19.1, "LDA": -4.4, "HSE06": 99.9, "methods_agree_on_the_sign": "no"}, "zinc blende": {"r²SCAN+rVV10": 125.3, "r²SCAN": 123.2, "PBEsol": 120.6, "LDA": 126.2, "HSE06": 128.1, "methods_agree_on_the_sign": "yes"}}, "lowest_of_these": {"r²SCAN+rVV10": "wurtzite", "r²SCAN": "wurtzite", "PBEsol": "wurtzite", "LDA": "rock salt", "HSE06": "wurtzite"}, "changes": {"from": "AlN with Sc on 33.3% of the cation sites, stress-free", "the layered hexagonal (held flat) phase's energy over the wurtzite phase's, in meV per formula unit": {"r²SCAN+rVV10": -18.7, "r²SCAN": -19.0, "PBEsol": -13.8, "LDA": -13.4, "HSE06": -17.6, "methods_agree_on_the_sign": "yes"}, "the rock salt phase's energy over the wurtzite phase's, in meV per formula unit": {"r²SCAN+rVV10": -15.5, "r²SCAN": -14.7, "PBEsol": -7.3, "LDA": -7.7, "HSE06": -9.1, "methods_agree_on_the_sign": "yes"}, "the zinc blende phase's energy over the wurtzite phase's, in meV per formula unit": {"r²SCAN+rVV10": 21.7, "r²SCAN": 21.1, "PBEsol": 21.7, "LDA": 23.0, "HSE06": 21.2, "methods_agree_on_the_sign": "yes"}, "the wurtzite phase's gap, in eV": {"r²SCAN+rVV10": -0.39, "r²SCAN": -0.43, "PBEsol": -0.28, "LDA": -0.24, "HSE06": -0.42, "methods_agree_on_the_sign": "yes"}, "the wurtzite phase's last filled and first empty levels, in eV": {"HSE06": [0.28, -0.14]}}, "phases": {"wurtzite": {"search": "PET-MAD relaxed 51 starts, of which 51 kept this phase, and r²SCAN+rVV10 refined 2.", "r²SCAN+rVV10": {"a_A": 3.314, "c_A": 5.016, "c_over_a": 1.513, "mean_u": 0.3985, "least_and_most_buckling_of_a_column_A": [0.34, 0.64], "volume_per_cation_site_A3": 23.86, "by_element": {"Al": {"coordination": 4.0, "bond_A": 1.913, "bader_charge_e": 2.49}, "Sc": {"coordination": 4.0, "bond_A": 2.08, "bader_charge_e": 1.88}, "Hf": {"coordination": 4.1, "bond_A": 2.061, "bader_charge_e": 2.32}, "Ca": {"coordination": 4.0, "bond_A": 2.255, "bader_charge_e": 1.42}, "N": {"coordination": 3.7, "bond_A": 1.965, "bader_charge_e": -2.23}}}, "r²SCAN": {"a_A": 3.316, "c_A": 5.037}, "PBEsol": {"a_A": 3.321, "c_A": 4.985}, "LDA": {"a_A": 3.299, "c_A": 4.921}, "gap_eV": {"r²SCAN+rVV10": 3.31, "r²SCAN": 3.32, "PBEsol": 2.91, "LDA": 2.9, "HSE06": 4.16}}, "layered hexagonal (held flat)": {"r²SCAN+rVV10": {"a_A": 3.48, "c_A": 4.33, "c_over_a": 1.244, "mean_u": 0.5, "least_and_most_buckling_of_a_column_A": [0.0, 0.0], "volume_per_cation_site_A3": 22.71, "by_element": {"Al": {"coordination": 4.5, "bond_A": 1.984, "bader_charge_e": 2.51}, "Sc": {"coordination": 4.8, "bond_A": 2.12, "bader_charge_e": 1.88}, "Hf": {"coordination": 4.9, "bond_A": 2.098, "bader_charge_e": 2.35}, "Ca": {"coordination": 4.9, "bond_A": 2.267, "bader_charge_e": 1.39}, "N": {"coordination": 4.5, "bond_A": 2.035, "bader_charge_e": -2.24}}}, "r²SCAN": {"a_A": 3.486, "c_A": 4.336}, "PBEsol": {"a_A": 3.484, "c_A": 4.317}, "LDA": {"a_A": 3.456, "c_A": 4.277}, "gap_eV": {"r²SCAN+rVV10": 1.69, "r²SCAN": 1.72, "PBEsol": 1.29, "LDA": 1.23, "HSE06": 2.48}, "last_filled_and_first_empty_levels'_shifts_from_the_wurtzite_phase_eV": {"HSE06": [1.02, -0.66]}}, "rock salt": {"search": "PET-MAD relaxed 51 starts, of which 51 kept this phase, and r²SCAN+rVV10 refined 2.", "r²SCAN+rVV10": {"a_A": 4.274, "volume_per_cation_site_A3": 19.52, "by_element": {"Al": {"coordination": 5.8, "bond_A": 2.085, "bader_charge_e": 2.52}, "Sc": {"coordination": 5.9, "bond_A": 2.177, "bader_charge_e": 1.89}, "Ca": {"coordination": 5.9, "bond_A": 2.276, "bader_charge_e": 1.36}, "Hf": {"coordination": 5.9, "bond_A": 2.158, "bader_charge_e": 2.41}, "N": {"coordination": 5.7, "bond_A": 2.119, "bader_charge_e": -2.25}}}, "r²SCAN": {"a_A": 4.281}, "PBEsol": {"a_A": 4.27}, "LDA": {"a_A": 4.234}, "gap_eV": {"r²SCAN+rVV10": 1.36, "r²SCAN": 1.39, "PBEsol": 0.91, "LDA": 0.83, "HSE06": 2.14}, "last_filled_and_first_empty_levels'_shifts_from_the_wurtzite_phase_eV": {"HSE06": [1.07, -0.95]}}, "zinc blende": {"search": "PET-MAD relaxed 51 starts, of which 51 kept this phase, and r²SCAN+rVV10 refined 2.", "r²SCAN+rVV10": {"a_A": 4.588, "volume_per_cation_site_A3": 24.15, "by_element": {"Al": {"coordination": 4.0, "bond_A": 1.918, "bader_charge_e": 2.48}, "Sc": {"coordination": 4.0, "bond_A": 2.076, "bader_charge_e": 1.86}, "Ca": {"coordination": 4.0, "bond_A": 2.259, "bader_charge_e": 1.42}, "Hf": {"coordination": 4.0, "bond_A": 2.045, "bader_charge_e": 2.29}, "N": {"coordination": 3.7, "bond_A": 1.968, "bader_charge_e": -2.22}}}, "r²SCAN": {"a_A": 4.595}, "PBEsol": {"a_A": 4.588}, "LDA": {"a_A": 4.55}, "gap_eV": {"r²SCAN+rVV10": 2.74, "r²SCAN": 2.77, "PBEsol": 2.32, "LDA": 2.32, "HSE06": 3.5}, "last_filled_and_first_empty_levels'_shifts_from_the_wurtzite_phase_eV": {"HSE06": [0.15, -0.5]}}}, "r²SCAN+rVV10_structure_of_the_wurtzite_phase": {"cell_A": [[9.943, 0.0, 0.0], [0.0, 11.481, 0.0], [0.0, 0.0, 10.032]], "fractional_positions": {"Al": "0.9989 0.0072 0.0033; 0.1650 0.2389 0.0053; 0.9967 0.1578 0.2507; 0.9935 0.0032 0.5016; 0.1542 0.2471 0.5002; 0.9952 0.1562 0.7555; 0.1593 0.9265 0.2550; 0.9955 0.5010 0.5080; 0.9949 0.6755 0.7503; 0.1606 0.9227 0.7515; 0.3349 0.1697 0.2638; 0.5080 0.4087 0.2655; 0.5104 0.2465 0.5010; 0.3391 0.4940 0.0144; 0.5003 0.7578 0.0003; 0.5089 0.9232 0.2585; 0.5118 0.7557 0.5046; 0.5008 0.9154 0.7463; 0.8369 0.2379 0.0014; 0.6668 0.1617 0.2567; 0.6721 0.9978 0.5045; 0.8331 0.2364 0.5038; 0.6719 0.1567 0.7501; 0.8301 0.9254 0.2567; 0.6710 0.5072 0.5028; 0.8318 0.7540 0.5124; 0.6691 0.6822 0.7512; 0.8375 0.9238 0.7473", "Sc": "0.1630 0.4027 0.2460; 0.9971 0.4916 0.9934; 0.1655 0.7572 0.9864; 0.1620 0.7556 0.5055; 0.3270 0.9992 0.0109; 0.4978 0.2491 0.9999; 0.3348 0.9979 0.4797; 0.3328 0.1580 0.7351; 0.5021 0.4139 0.7350; 0.3396 0.6778 0.2351; 0.3349 0.5006 0.4787; 0.3429 0.6711 0.7512; 0.6662 0.9984 0.9948; 0.8281 0.4023 0.2636; 0.8315 0.7651 0.9887; 0.6650 0.6751 0.2516", "Hf": "0.1689 0.4113 0.7503; 0.8321 0.4072 0.7310", "Ca": "0.9957 0.6722 0.2477; 0.6644 0.5039 0.9927", "N": "0.9961 0.0011 0.1950; 0.1658 0.2265 0.1956; 0.9952 0.1646 0.4415; 0.1474 0.4101 0.4595; 0.0001 0.0011 0.6903; 0.1463 0.2419 0.6896; 0.0022 0.1663 0.9456; 0.1803 0.4050 0.9588; 0.9924 0.4824 0.1941; 0.1780 0.7764 0.1914; 0.9868 0.6610 0.4773; 0.1468 0.9260 0.4417; 0.0021 0.5094 0.7058; 0.1587 0.7583 0.7186; 0.9956 0.6635 0.9405; 0.1522 0.9325 0.9382; 0.3374 0.0060 0.2304; 0.5016 0.2468 0.2150; 0.3312 0.1847 0.4571; 0.5182 0.4101 0.4613; 0.3315 0.9828 0.6912; 0.5176 0.2368 0.6903; 0.3219 0.1668 0.9426; 0.4762 0.4126 0.9355; 0.3466 0.4884 0.2124; 0.5031 0.7736 0.1873; 0.3479 0.6804 0.4522; 0.5207 0.9127 0.4459; 0.3284 0.5007 0.6853; 0.5139 0.7595 0.6907; 0.3454 0.6565 0.9668; 0.4893 0.9112 0.9341; 0.6656 0.0055 0.2050; 0.8316 0.2296 0.1928; 0.6702 0.1617 0.4474; 0.8332 0.4096 0.4828; 0.6674 0.9968 0.6975; 0.8346 0.2265 0.6903; 0.6763 0.1697 0.9375; 0.8417 0.3890 0.9305; 0.6598 0.4941 0.2222; 0.8180 0.7765 0.1915; 0.6722 0.6703 0.4617; 0.8343 0.9188 0.4510; 0.6724 0.5184 0.6999; 0.8345 0.7601 0.7044; 0.6550 0.6916 0.9361; 0.8471 0.9368 0.9325"}}, "run_times": ["one phase's search with PET-MAD, and its r²SCAN+rVV10 relaxations in our DFT code, 6 runs (96 atoms): 120 to 220 s each on 8 vCPUs (AMD EPYC 9755, Intel Xeon).", "one route's r²SCAN+rVV10 relaxations and elastic bands in our DFT code, with starts and steps from PET-MAD (96 atoms): 624 s on 8 vCPUs (AMD EPYC 9755).", "r²SCAN+rVV10 single points in our DFT code, with a search for lower electronic states and Bader charges (96 atoms): 852 s on 8 vCPUs (AMD EPYC 9755).", "the phases, bands and saddle relaxed again in r²SCAN, in our DFT code, with steps from PET-MAD (96 atoms): 650 s on 8 vCPUs (AMD EPYC 9755).", "r²SCAN single points in our DFT code, with a search for lower electronic states (96 atoms): 460 s on 8 vCPUs (AMD EPYC 9755).", "the phases, bands and saddle relaxed again in PBEsol, in our DFT code, with steps from PET-MAD (96 atoms): 609 s on 8 vCPUs (AMD EPYC 9755).", "PBEsol single points in our DFT code, with a search for lower electronic states (96 atoms): 92 s on 8 vCPUs (AMD EPYC 9755).", "the phases, bands and saddle relaxed again in LDA, in our DFT code, with steps from PET-MAD (96 atoms): 637 s on 8 vCPUs (AMD EPYC 9755).", "LDA single points in our DFT code, with a search for lower electronic states (96 atoms): 92 s on 8 vCPUs (AMD EPYC 9755).", "HSE06 single points in our DFT code, with a search for lower electronic states (96 atoms): 58 s on one H100."]}